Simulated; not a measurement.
{"formula": "TlAuCl4", "space_group": "C2/c", "property": "electric field gradients and quadrupole couplings", "method": {"name": "r²SCAN+rVV10", "program": "dft", "known_error": "These runs use's own PAW data, which differ from the ground state's."}, "notes": ["The gradients are for atoms at rest. Vzz is the tensor's principal value of largest size. A coupling is the size of eQVzz/h, for the isotope's tabulated quadrupole moment Q (Stone, IAEA, INDC(NDS)-0833, 2021). A site's number counts its element's sites in the structure's order.", "Spin–orbit coupling is left out, which can move the gradients at and beside Tl and Au. In our tests it moved some heavy elements' by next to nothing, and Bi's in Bi₂Se₃ by over half.", "We haven't compared a gradient at Tl with measurement, so the known error doesn't cover it.", "The remaining notes are on the crystal's structure and ground state.", "In our tests on compounds of Rh, Ir, Pd, Pt or Au with oxygen or a halogen, the gap in r²SCAN+rVV10 was typically 30 to 50% narrower than HSE06's, which may itself be too wide."], "structure": {"cell": {"a": 11.974, "b": 5.681, "c": 9.704, "beta": 100.42}, "sites": [["Tl", "4e", 0, 0.2348, 0.25], ["Au", "4c", 0.25, 0.25, 0], ["Cl", "8f", 0.0569, 0.2568, 0.9276], ["Cl", "8f", 0.2307, 0.0571, 0.6495]], "relaxed_in": "r²SCAN+rVV10", "starting_structure": "a measured one from the Crystallography Open Database"}, "values": {"sites": {"Tl": {"Vzz_1e21_V_per_m2": 3.73, "asymmetry": 0.39}, "Au": {"Vzz_1e21_V_per_m2": 3.47, "asymmetry": 0.6, "Vzz_axis": "at 87° to its shortest bond (to Cl)", "isotope": "197Au", "quadrupole_coupling_size_MHz": 45.9, "highest_NQR_line_MHz": 24.3}, "Cl1": {"Vzz_1e21_V_per_m2": 27.2, "asymmetry": 0.12, "isotope": "35Cl", "quadrupole_coupling_size_MHz": 53.6, "highest_NQR_line_MHz": 26.9}, "Cl2": {"Vzz_1e21_V_per_m2": 28.0, "asymmetry": 0.07, "isotope": "35Cl", "quadrupole_coupling_size_MHz": 55.3, "highest_NQR_line_MHz": 27.7}}}, "ground_state": {"method": "r²SCAN+rVV10", "program": "dft", "energy_above_hull_meV_per_atom": 0, "magnetic_order": "none"}, "notes_on_the_results": {"notes": ["By Löwdin's projections in the DFT code, Au's d orbitals hold 9.24 electrons, and dxy + dx²−y² − (dxz + dyz)/2 − dz² is −0.59, with z along the axis of Vzz. These counts move charge from anions to cations, so they compare only between sites with like neighbours, and to about 0.03 electron. A positive imbalance makes Vzz more positive, but uneven p orbitals, which aren't counted, often outweigh it.", "The gradient at Au is less sure than the known error says. Those of linear gold(I) were 11 to 38% too small, and those of square-planar gold(III) up to 1.9 mm/s off, most of all where the measured one is near zero."]}, "run_times": {"this_property": ["r²SCAN+rVV10 single point with electric field gradients (12 atoms, 128 k-points): 40 s on 4 vCPUs (Intel Xeon).", "r²SCAN+rVV10 single point (12 atoms, 128 k-points): 11 s on 16 vCPUs (AMD EPYC).", "Together these used 5.6 vCPU-minutes."]}}